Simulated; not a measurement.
{"formula": "Rb2LiFeF6", "space_group": "R-3m", "property": "Bader charges", "method": {"name": "r²SCAN+U (U = 2.5 eV on Fe), with Bader's analysis of the density", "program": "our DFT code", "known_error": "In our tests on over 100 crystals, our DFT code's and VASP's mean charges of an element differed by 0.01 e in the median, and by about 0.3 e at most, in perchlorates, where our DFT code's match a calculation with all the electrons."}, "notes": ["A Bader charge is not an oxidation state: in a salt it's usually smaller, and in an alloy it also counts how the atoms share the space.", "Our own script averages the atoms' charges, and gives any maximum of the density on a bond between two like atoms of a non-metal or metalloid to those atoms.", "The remaining notes are on the crystal's structure and ground state.", "In our tests on five chlorides and bromides, the gap in r²SCAN with a U was up to 1.5 eV too narrow. We have tested no fluoride, whose gap may be several eV too narrow.", "r²SCAN+U can choose the wrong magnetic order, or give one to a crystal that really has none."], "caution": "The crystal's structure or ground state is in some doubt; see the notes after the results.", "values": {"mean_charges_e": {"Rb": 0.91, "Li": 0.92, "Fe": 2.11, "F": -0.81}, "mean_basin_volumes_Å3": {"Rb": 22.9, "Li": 3.1, "Fe": 7.1, "F": 14.4}}, "structure": {"cell": {"a": 5.869, "c": 28.662}, "sites": [["Rb", "6c", 0, 0, 0.1273], ["Rb", "6c", 0, 0, 0.2836], ["Li", "6c", 0, 0, 0.4038], ["Fe", "3a", 0, 0, 0], ["Fe", "3b", 0, 0, 0.5], ["F", "18h", 0.1502, 0.8498, 0.4585], ["F", "18h", 0.1587, 0.8413, 0.0386]], "relaxed_in": "r²SCAN+U (U = 2.5 eV on Fe)", "starting_structure": "a calculated one from the Materials Project"}, "ground_state": {"method": "r²SCAN+U", "program": "our DFT code", "energy_above_hull_meV_per_atom": 0, "magnetic_order": "ferrimagnetic", "kind_of_order_is_decided_in_this_method": false}, "notes_on_the_results": {"notes": ["The remaining notes are on the crystal's structure and ground state.", "The magnetic order is undecided, since the lowest states are too close to rank with confidence. Its opposed Fe moments are equal, as in an antiferromagnet, and it counts as ferrimagnetic only because no symmetry relates their sites."]}, "run_times": {"this_property": ["Our DFT code, r²SCAN+U single point with Bader charges (20 atoms, 200 k-points, spin-polarised): 24 s on 16 vCPUs (AMD EPYC)."]}}